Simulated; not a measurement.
{"formula": "NaHF2", "space_group": "I4/mcm", "property": "spin–orbit splittings at the band edges", "method": {"name": "r²SCAN with spin–orbit coupling", "program": "dft", "known_error": "In our tests on 11 semiconductors with no atom heavier than tellurium, r²SCAN's split-off energies were typically 5% under the measured ones (in Carrier and Wei, arXiv:cond-mat/0403409), while its gaps are usually too narrow, and its spin splittings have had only one test against measurement (Sakano et al., arXiv:1205.3005)."}, "notes": ["The bands, and so the gap, were made self-consistent with spin–orbit coupling, with no atom moved.", "The crystal has an inversion, which with time reversal keeps every level twofold, so no band's spins are split.", "Coordinates of k are in the reciprocal axes of the conventional cell.", "The remaining notes are on the crystal's structure and ground state.", "The gap of a halide in r²SCAN is typically 25 to 35% too narrow, by our tests."], "values": {"r²SCAN_gap_without_the_coupling_eV": 8.08, "r²SCAN_gap_with_the_coupling_eV": 8.07, "valence_top_at": "zone-boundary point k = (0, 0, 1)", "conduction_bottom_at": "Γ", "valence_spin_splitting_meV": 0, "valence_spin_splitting_coefficient_α_eV_Å": 0, "conduction_spin_splitting_meV": 0, "conduction_spin_splitting_coefficient_α_eV_Å": 0}, "structure": {"cell": {"a": 5.145, "c": 5.753}, "sites": [["Na", "4a", 0, 0, 0.25], ["H", "4d", 0, 0.5, 0], ["F", "8h", 0.1563, 0.6563, 0]], "relaxed_in": "r²SCAN", "starting_structure": "a calculated one from the Materials Cloud three-dimensional crystals database, as copied in the data set Massive Atomic Diversity"}, "ground_state": {"method": "r²SCAN", "program": "dft", "energy_above_hull_meV_per_atom": 18, "magnetic_order": "none"}, "notes_on_the_results": {"notes": ["Without the coupling, neither edge is a threefold level that lies clear of the other bands, so no split-off energy is given.", "The remaining notes are on the crystal's structure and ground state.", "The crystal lies 18 meV per atom above another structure of this formula, a measured one (COD 1541847) in space group R-3m."]}, "run_times": {"this_property": ["r²SCAN+SOC single point with band energies (8 atoms, 5×5×5 k-mesh, with a search for the band edges over many further k-points): 5 s on 16 vCPUs (AMD EPYC)."]}}